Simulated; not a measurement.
{"reaction": "[Mn(NH₂OH)(H₂O)₅]²⁺ + NH₂OH ⇌ [Mn(NH₂OH)₂(H₂O)₄]²⁺ + H₂O", "what": "Binding of NH₂OH, to give Mn(II) with 2 × hydroxylamine, at a net charge of +2", "ligand": {"name": "hydroxylamine", "as_a_neutral_molecule": "NH₂OH", "SMILES_without_its_movable_protons,_and_with_its_donors_numbered": "[NH2:1][O-:2]"}, "about": "An equilibrium in water at 25 °C and infinite dilution, of the sort that decides what wet etches, cleans and polishes dissolve and keep in solution. A complex here has one central atom, and is given in its lowest form found, with whatever number of bound waters that has. Ions and ligands are crossed to fill series, so many of these species would really precipitate, polymerise or react further, or form too slowly to be seen, and none of that is considered.", "series": ["Binding of NH₂OH, to give M(II) with 2 × hydroxylamine, at a net charge of +2", "Binding of L, with a charge of 0, to give Mn(II) with 2 × L, at a net charge of +2", "Binding of NH₂OH, to give Mn(II) with n × hydroxylamine, at a net charge of +2"], "method": {"solvent": "There are two models of the water, both inside a continuum. The fuller one gives each solute 12 explicit outer waters, beyond any that are bound to its centre. The other has no outer waters. The continuum has no hydrogen bonds, and hydrates small or highly charged ions too weakly, so without outer waters a reaction that neutralises charge is often too favourable by many powers of ten.", "structures": "The learned potential OrbMol-v2, with a cheap continuum and corrections from DFT, searched the number of bound waters, the donors, the protons' places, the shape and the conformation. The lowest forms were then relaxed in B3LYP-D4 by PySCF, in C-PCM water with SMD's radii, with def2-SVP on H to F, def2-TZVP on heavier atoms (less the main groups' f functions), and diffuse functions on N, chalcogens and halogens. They were ranked by their free energy in ωB97M-V, the main method, less 8 kJ/mol for each bound water, which is our estimate of its gain from outer waters. The lowest was given outer waters, as were any close second and any likely form with one or two more bound waters, which may last only among outer ones. The lowest of those was then taken, by that method and the potential's vibrations, or by DFT's own where those were in doubt. It's used in every method. The model with no outer waters uses the form from which that cluster was begun, which needn't be its own lowest. Except under its clusters, a species is described below as it is with no outer waters.", "outer_waters": "The learned potential searched about 250 arrangements of the outer waters on that form, and B3LYP-D4 relaxed the whole of the likeliest cluster in which the solute keeps its protons and ligands. Its vibrations are from one-sided differences of DFT's forces, less the potential's estimate of their anharmonic error. A solute X has the chemical potential of X(H₂O)₁₂, less that of (H₂O)₁₂ at a twelfth of the liquid's concentration. One minimum so stands for the liquid's many arrangements. Bound waters may come off as it relaxes, which leaves more than 12 outer ones, and those further ones are subtracted at water's own chemical potential. The solute's conformation isn't searched again among the waters, so it may keep an inner hydrogen bond that they would really open. A free ligand, or an ion with only water's ligands, usually has the mean of two or three independent searches. Any CCSD(T) value with outer waters is ωB97M-V's, plus what CCSD(T) changes in the reaction without them, in which each proton is for this counted as H₃O⁺ less H₂O. There is none if a species has another form among the waters.", "free_energies": "All methods share the terms for nuclear motion: a rigid rotor with B3LYP-D4's unscaled harmonic vibrations, from differences of its forces, with Grimme's free-rotor entropy for modes under about 100 cm⁻¹. Small imaginary wavenumbers, which waters' nearly free turns often give, count as real. The terms include the spin's multiplicity and the symmetry number, which for a complex and its clusters is that of its donors on the nearest ideal polyhedron, halved if it's chiral and its ligand isn't. A linear complex has the whole molecule's, if that is larger. Other forms, conformers and orbital degeneracy aren't counted. Solutes are at 1 mol/L, and water is the pure liquid.", "energies": "Final energies are single points by PySCF, in the def2-TZVPD basis with density fitting, in SMD's continuum of water at 25 °C, with SMD18's radii for Br and I and at least 2 Å for each metal. Elements past Kr have def2's scalar-relativistic core potentials, and there is no other relativity, no spin–orbit coupling and no counterpoise correction. The second continuum is C-PCM, with 1.2 times the van der Waals radii (1.32 Å for H, and at least 2.4 Å for metals) and no surface tensions. The values in a vacuum are on the same structures. There most ions with two or more negative charges don't bind their last electrons, which only the basis holds in. Open shells are unrestricted. Several fillings of the centre's open shell were tried where its levels lie close.", "water": "With outer waters, a water molecule's chemical potential is the step from (H₂O)₁₂ to (H₂O)₁₃, by the means of about 16 searches of each. Without them, it's that of one molecule in the continuum, at 55.34 mol/L.", "properties": "Charges, spins and Wiberg's bond orders are of ωB97M-V's orbitals in SMD, in intrinsic atomic orbitals that are built on the free atoms' Hartree–Fock orbitals. The frontier levels are that calculation's too, where the lowest empty one is often a diffuse state, and the dipole is about the centre of mass.", "tests": "Of 464 species that were searched again with twice the starts, 13 came out over 14 kJ/mol lower with outer waters, which is 2.5 powers of ten in a constant, and 13 as much higher. The largest fall was 25 kJ/mol. Of 925 searches of outer waters on ions that had several, 1 ended over 25 kJ/mol above their middle one, or the lower of two. Such a stray is left out, but wouldn't be noticed in a complex with a ligand, which nearly always has only one. In 189 reactions with no outer waters, ωB97M-V/def2-QZVPPD was 2.9 kJ/mol from the main method on average (4.2% of their free energies' mean size). In 189 reactions with no outer waters, ωB97M-V by Psi4 was 0.9 kJ/mol from the main method on average (1.3% of their free energies' mean size).", "runs": "The runs below include those on rival forms, whose warnings needn't apply to the forms that are used."}, "results": [{"model": "with 12 outer waters", "equation": "[Mn(NH₂OH)(H₂O)₅]²⁺ + NH₂OH ⇌ [Mn(NH₂OH)₂(H₂O)₄]²⁺ + H₂O", "known_error": "Against 553 binding constants that were measured, or follow from measured constants, ωB97M-V's values with 12 outer waters were 2.5 powers of ten off on average (50% of their mean size), with a mean error of +1.8. The other methods' average misses were: PBE0-D3(BJ) 3.3, r²SCAN-D4 2.9, CCSD(T) 2.5 (on 131). Between like-charged cases that differ only in the ion or the ligand, the 2741 changes were off by 67% of their measured mean size, and 92% of the 1754 of a power of ten or more had the right sign. Within one oxidation state, the 2708 changes were off by 67% of their measured mean size, and 92% of the 1736 of a power of ten or more had the right sign. The check of ωB97M-V, whose marks were 2 powers of ten, 50% and 85%, was missed. For the 270 with a ligand that we class, like this one, as binding by one donor, the mean error was +0.3, with a standard deviation of 1.9. For the 78 with this case's charges, the mean error was +2.4, with a standard deviation of 1.8. For the 22 with this ion, the mean error was +1.9, with a standard deviation of 3.3. Too few have this ligand to give an error for those.", "scatter": "Independent searches of one solute's outer waters scatter by about 6 kJ/mol, which here is a standard deviation of about 1.5 in the value.", "log₁₀ K of binding": {"ωB97M-V": 1.2, "PBE0-D3(BJ)": 0.4, "r²SCAN-D4": 0.6}, "agreement": "The 3 methods agree in sign, and span 0.8, or 67% of ωB97M-V's value. They share the structures and the model of the water, whose errors aren't in that spread."}, {"model": "with no outer waters", "equation": "[Mn(NH₂OH)(H₂O)₅]²⁺ + NH₂OH ⇌ [Mn(NH₂OH)₂(H₂O)₄]²⁺ + H₂O", "known_error": "Against 553 binding constants that were measured, or follow from measured constants, ωB97M-V's values with no outer waters were 9.3 powers of ten off on average (185% of their mean size), with a mean error of +9.3. The other methods' average misses were: PBE0-D3(BJ) 10.0, r²SCAN-D4 10.1, LC-ωPBE-D3(BJ) 10.4, CCSD(T) 9.1 (on 188). Between like-charged cases that differ only in the ion or the ligand, the 2741 changes were off by 121% of their measured mean size, and 93% of the 1754 of a power of ten or more had the right sign. Within one oxidation state, the 2708 changes were off by 120% of their measured mean size, and 93% of the 1736 of a power of ten or more had the right sign. The check of ωB97M-V, whose marks were 2 powers of ten, 50% and 85%, was missed. For the 270 with a ligand that we class, like this one, as binding by one donor, the mean error was +6.9, with a standard deviation of 5.1. For the 78 with this case's charges, the mean error was +4.3, with a standard deviation of 3.5. For the 22 with this ion, the mean error was +7.7, with a standard deviation of 5.3. Too few have this ligand to give an error for those.", "log₁₀ K of binding": {"ωB97M-V": 1.6, "PBE0-D3(BJ)": 2.4, "r²SCAN-D4": 2.1, "LC-ωPBE-D3(BJ)": 2.3}, "agreement": "The 4 methods agree in sign, and span 0.8, or 50% of ωB97M-V's value. They share the structures and the model of the water, whose errors aren't in that spread.", "in_another_continuum": {"ωB97M-V in C-PCM": 1.0}}], "free_energy's_parts_kJ_per_mol": {"ωB97M-V energy in a vacuum": -7.9, "ωB97M-V SMD solvation": -24.4, "B3LYP-D4 nuclear motion, with spin and symmetry": 23.4, "total with no outer waters": -8.9, "ωB97M-V change to the model with outer waters": 2.0, "total with 12 outer waters": -6.9}, "species": [{"species": "[Mn(NH₂OH)(H₂O)₅]²⁺", "spin": "sextet", "spins_tried": ["sextet"], "ωB97M-V_⟨S²⟩": 8.752, "coordination_number": 6, "shape": "octahedral", "opposite_each_other": ["H₂O and H₂O", "H₂O and H₂O", "H₂O and O on N of NH₂OH"], "bonds_to_the_centre": [{"donor": "O on N of NH₂OH", "B3LYP-D4_lengths_Å": [2.097], "ωB97M-V_bond_orders": [0.24]}, {"donor": "H₂O", "B3LYP-D4_lengths_Å": [2.219, 2.231, 2.231, 2.234, 2.267], "ωB97M-V_bond_orders": [0.15, 0.14, 0.14, 0.14, 0.13]}], "ωB97M-V_charges_e": {"Mn": 1.46, "NH₂OH": 0.11, "H₂O, on average": 0.09}, "ωB97M-V_spin_on_the_centre": 4.8, "the_ligands'_movable_protons_are_on": {"amine N": 1}, "most_positive_proton": {"on": "O", "ωB97M-V_charge_e": 0.436, "B3LYP-D4_bond_length_Å": 0.971}, "ωB97M-V_levels_eV": {"highest filled": -9.244, "lowest empty": 0.34}, "ωB97M-V_dipole_D": 8.75, "ωB97M-V_SMD_solvation_energy_kJ_per_mol": -871.0, "B3LYP-D4_zero_point_energy_kJ_per_mol": 428.3, "symmetry_number": 4, "searched": {"relaxations by the learned potential": 528, "constitutions ranked by DFT": 60, "forms that DFT began to relax": 11}, "other_forms": [{"form": "[Mn(NH₂OH)(H₂O)₆]²⁺", "spin": "sextet", "shape": "capped trigonal prismatic", "donors": {"amine N of NH₂OH": 1, "H₂O": 6}, "the_ligands'_movable_protons_are_on": {"O on N": 1}, "free_energy_above_it_with_no_outer_waters_kJ_per_mol": {"ωB97M-V": 10.4, "PBE0-D3(BJ)": 18.3, "r²SCAN-D4": 12.9, "LC-ωPBE-D3(BJ)": 19.4}}, {"form": "[Mn(NH₂OH)(H₂O)₅]²⁺", "spin": "sextet", "shape": "octahedral", "donors": {"O on NH of NH₂OH": 1, "H₂O": 5}, "the_ligands'_movable_protons_are_on": {"O on N, bound to the centre": 1}, "free_energy_above_it_with_no_outer_waters_kJ_per_mol": {"ωB97M-V": 9.7, "PBE0-D3(BJ)": 11.7, "r²SCAN-D4": 13.3, "LC-ωPBE-D3(BJ)": 12.3}}], "forms_compared_with_outer_waters": {"about": "Each is from its own search, and as DFT left it. Their free energies are by ωB97M-V and the learned potential's vibrations, and are unsure by about 10 kJ/mol. ", "forms": [{"form": "[Mn(NH₂OH)(H₂O)₅]²⁺", "spin": "sextet", "shape": "octahedral", "donors": {"O on N of NH₂OH": 1, "H₂O": 5}, "the_ligands'_movable_protons_are_on": {"amine N": 1}, "free_energy_kJ_per_mol": 0}, {"form": "[Mn(NH₂OH)(H₂O)₅]²⁺", "spin": "sextet", "shape": "octahedral", "donors": {"amine N of NH₂OH": 1, "H₂O": 5}, "the_ligands'_movable_protons_are_on": {"O on N": 1}, "free_energy_kJ_per_mol": 11}]}, "its_clusters_with_outer_waters": [{"hydrogen_bonds_given_to_the_outer_waters": 11, "hydrogen_bonds_taken_from_them": 5, "ωB97M-V_charge_on_them_e": 0.41, "B3LYP-D4_bonds_to_the_centre_Å": {"O on N of NH₂OH": [2.213], "H₂O": [2.202, 2.218, 2.249, 2.257, 2.263]}, "ωB97M-V_chemical_potential_less_that_with_no_outer_waters_kJ_per_mol": -23.9}]}, {"species": "NH₂OH", "spin": "singlet", "the_ligands'_movable_protons_are_on": {"O on N": 1}, "most_positive_proton": {"on": "O", "ωB97M-V_charge_e": 0.421, "B3LYP-D4_bond_length_Å": 0.969}, "ωB97M-V_most_negative_donor's_charge_e": -0.55, "ωB97M-V_levels_eV": {"highest filled": -10.035, "lowest empty": 1.509}, "ωB97M-V_dipole_D": 0.78, "ωB97M-V_SMD_solvation_energy_kJ_per_mol": -21.9, "B3LYP-D4_zero_point_energy_kJ_per_mol": 104.1, "symmetry_number": 1, "searched": {"relaxations by the learned potential": 132, "constitutions ranked by DFT": 2, "forms that DFT began to relax": 3}, "its_clusters_with_outer_waters": [{"hydrogen_bonds_given_to_the_outer_waters": 2, "hydrogen_bonds_taken_from_them": 2, "ωB97M-V_charge_on_them_e": -0.06, "ωB97M-V_chemical_potential_less_that_with_no_outer_waters_kJ_per_mol": 6.5}, {"hydrogen_bonds_given_to_the_outer_waters": 2, "hydrogen_bonds_taken_from_them": 2, "ωB97M-V_charge_on_them_e": -0.05, "ωB97M-V_chemical_potential_less_that_with_no_outer_waters_kJ_per_mol": 9.8}, {"hydrogen_bonds_given_to_the_outer_waters": 1, "hydrogen_bonds_taken_from_them": 2, "ωB97M-V_charge_on_them_e": -0.06, "ωB97M-V_chemical_potential_less_that_with_no_outer_waters_kJ_per_mol": 15.2}]}, {"species": "[Mn(NH₂OH)₂(H₂O)₄]²⁺", "spin": "sextet", "spins_tried": ["sextet"], "ωB97M-V_⟨S²⟩": 8.752, "coordination_number": 6, "shape": "octahedral", "opposite_each_other": ["H₂O and H₂O", "H₂O and O on N of NH₂OH", "H₂O and amine N of NH₂OH"], "bonds_to_the_centre": [{"donor": "O on N of NH₂OH", "B3LYP-D4_lengths_Å": [2.155], "ωB97M-V_bond_orders": [0.2]}, {"donor": "amine N of NH₂OH", "B3LYP-D4_lengths_Å": [2.281], "ωB97M-V_bond_orders": [0.18]}, {"donor": "H₂O", "B3LYP-D4_lengths_Å": [2.216, 2.221, 2.226, 2.266], "ωB97M-V_bond_orders": [0.15, 0.15, 0.15, 0.13]}], "ωB97M-V_charges_e": {"Mn": 1.45, "NH₂OH, on average": 0.1, "H₂O, on average": 0.09}, "ωB97M-V_spin_on_the_centre": 4.8, "the_ligands'_movable_protons_are_on": {"O on N": 1, "amine N": 1}, "most_positive_proton": {"on": "O", "ωB97M-V_charge_e": 0.436, "B3LYP-D4_bond_length_Å": 0.971}, "ωB97M-V_levels_eV": {"highest filled": -9.154, "lowest empty": 0.377}, "ωB97M-V_dipole_D": 11.65, "ωB97M-V_SMD_solvation_energy_kJ_per_mol": -886.5, "B3LYP-D4_zero_point_energy_kJ_per_mol": 479.5, "symmetry_number": 1, "searched": {"relaxations by the learned potential": 220, "constitutions ranked by DFT": 32, "forms that DFT began to relax": 9}, "other_forms": [{"form": "[Mn(NH₂OH)₂(H₂O)₄]²⁺", "spin": "sextet", "shape": "octahedral", "donors": {"O on N of NH₂OH": 2, "H₂O": 4}, "the_ligands'_movable_protons_are_on": {"amine N": 2}, "free_energy_above_it_with_no_outer_waters_kJ_per_mol": {"ωB97M-V": 11.4, "PBE0-D3(BJ)": 10.4, "r²SCAN-D4": 7.4, "LC-ωPBE-D3(BJ)": 11.4}}], "B3LYP-D4_harmonic_wavenumbers_cm⁻¹": "76i 39 51 59 65 74 81 95 100 104 115 125 146 163 190 202 227 248 257 270 275 290 304 318 323 326 338 351 453 466 478 483 493 779 991 1057 1186 1199 1204 1316 1519 1536 1570 1573 1580 1580 1584 1601 1621 3269 3288 3404 3446 3449 3518 3750 3750 3752 3753 3826 3827 3827 3830", "B3LYP-D4_atoms_Å": "Mn 0.000 0.000 0.000; N 2.067 -0.083 0.961; O 2.807 1.097 0.657; H 2.638 -0.875 0.647; H 2.031 -0.147 1.984; N 0.839 2.060 -2.088; O 0.684 1.914 -0.716; H 0.005 2.494 -2.512; H 1.649 2.659 -2.308; O -0.506 -1.972 0.889; O -1.939 0.021 -1.094; O -0.909 1.009 1.751; O 0.821 -0.812 -1.950; H 2.172 1.604 0.083; H 0.985 1.136 -2.538; H -1.146 -2.518 0.405; H 0.219 -2.573 1.125; H -2.175 -0.761 -1.620; H -2.727 0.220 -0.562; H -1.226 1.919 1.637; H -1.614 0.544 2.229; H 0.249 -1.349 -2.522; H 1.672 -1.280 -1.919", "forms_compared_with_outer_waters": {"about": "Each is from its own search, and as DFT left it. Their free energies are by ωB97M-V and the learned potential's vibrations, and are unsure by about 10 kJ/mol. ", "forms": [{"form": "[Mn(NH₂OH)₂(H₂O)₄]²⁺", "spin": "sextet", "shape": "octahedral", "donors": {"amine N of NH₂OH": 1, "O on N of NH₂OH": 1, "H₂O": 4}, "the_ligands'_movable_protons_are_on": {"O on N": 1, "amine N": 1}, "free_energy_kJ_per_mol": 0}, {"form": "[Mn(NH₂OH)₂(H₂O)₄]²⁺", "spin": "sextet", "shape": "octahedral", "donors": {"O on N of NH₂OH": 2, "H₂O": 4}, "the_ligands'_movable_protons_are_on": {"amine N": 2}, "free_energy_kJ_per_mol": 12}]}, "its_clusters_with_outer_waters": [{"hydrogen_bonds_given_to_the_outer_waters": 10, "hydrogen_bonds_taken_from_them": 4, "ωB97M-V_charge_on_them_e": 0.44, "B3LYP-D4_bonds_to_the_centre_Å": {"O on N of NH₂OH": [2.225], "amine N of NH₂OH": [2.319], "H₂O": [2.174, 2.192, 2.241, 2.302]}, "ωB97M-V_chemical_potential_less_that_with_no_outer_waters_kJ_per_mol": -20.4}], "the_first_cluster's_B3LYP-D4_atoms_Å": "Mn 0.000 0.000 0.000; N 2.026 -0.094 1.123; O 3.033 0.549 0.334; H 2.371 -1.041 1.302; H 2.020 0.381 2.031; N 1.221 1.396 -2.487; O 1.113 1.579 -1.105; H 0.474 1.918 -2.970; H 2.161 1.720 -2.815; O -0.541 -2.032 0.775; O -1.925 0.292 -1.006; O -0.688 1.250 1.641; O 0.729 -1.224 -1.808; H 2.478 1.039 -0.346; H 1.095 0.389 -2.702; H -0.975 -2.494 0.024; H 0.301 -2.539 0.897; H -2.243 -0.337 -1.701; H -2.730 0.622 -0.540; H -1.289 2.004 1.397; H 0.004 1.656 2.224; H 0.135 -2.005 -1.899; H 1.637 -1.574 -1.646; O -4.148 1.438 0.078; H -4.582 1.052 0.856; H -4.856 1.557 -0.576; O 1.188 2.397 3.255; H 2.035 2.620 2.795; H 0.857 3.237 3.605; O -1.367 0.412 -4.797; H -1.364 1.209 -4.220; H -0.433 0.170 -4.897; O 1.888 -3.304 0.925; H 1.919 -4.272 0.897; H 2.433 -2.999 0.168; O -2.229 3.336 0.889; H -2.957 2.831 0.472; H -1.622 3.610 0.163; O -1.256 -3.112 -1.712; H -1.256 -4.021 -2.047; H -1.867 -2.596 -2.292; O 3.277 -1.918 -1.100; H 3.532 -1.046 -0.737; H 3.989 -2.182 -1.702; O -2.671 -1.274 -3.104; H -2.218 -0.728 -3.800; H -3.608 -1.304 -3.347; O -1.698 2.392 -2.877; H -1.264 3.134 -2.409; H -1.797 1.708 -2.178; O -0.269 3.879 -0.982; H 0.336 3.089 -0.924; H 0.297 4.663 -0.949; O 3.539 2.829 1.879; H 3.540 2.032 1.304; H 4.328 2.739 2.436; O 3.826 2.300 -3.075; H 4.255 2.542 -2.239; H 4.407 1.624 -3.458"}], "run_times": ["a search by a learned potential (OrbMol-v2, with a cheap continuum), with single points by B3LYP-D4 in C-PCM water in PySCF, 3 runs (3 to 24 atoms): 18 to 438 s each on 8 vCPUs (AMD EPYC).", "relaxation of the likeliest forms by B3LYP-D4 in C-PCM water, in PySCF, 2 runs (24 atoms): 379 to 1,146 s each on 8 vCPUs (AMD EPYC).", "a search by a learned potential (OrbMol-v2, with a cheap continuum), with single points and forces by B3LYP-D4 in C-PCM water in PySCF, 2 runs (24 atoms): 482 to 673 s each on 8 vCPUs (AMD EPYC, Intel Xeon).", "relaxation of the likeliest forms by B3LYP-D4 in C-PCM water, in PySCF, 2 runs (3 to 5 atoms): 17 to 33 s each on 4 vCPUs (AMD EPYC).", "vibrations by B3LYP-D4 in C-PCM water, in PySCF, 2 runs (3 to 5 atoms): 5 to 11 s each on 4 vCPUs (AMD EPYC).", "def2-TZVPD single points in PySCF, in four functionals in SMD water, and in ωB97M-V also in C-PCM and a vacuum, 12 runs (3 to 24 atoms): 11 to 1,314 s each on 4 vCPUs (AMD EPYC, Intel Xeon).", "vibrations by B3LYP-D4 in C-PCM water, in PySCF, 5 runs (21 to 24 atoms): 441 to 628 s each on 16 vCPUs (AMD EPYC).", "a search of outer waters by a learned potential (OrbMol-v2, with a cheap continuum), 7 runs (41 to 60 atoms): 557 to 1,502 s each on 32 vCPUs (AMD EPYC, Intel Xeon).", "relaxation with outer waters by B3LYP-D4 in C-PCM water, in PySCF, 4 runs (41 to 57 atoms): 406 to 1,264 s each on 16 vCPUs (AMD EPYC).", "def2-TZVPD single points in PySCF, in three functionals in SMD water, 4 runs (57 to 60 atoms): 940 to 1,122 s each on 32 vCPUs (AMD EPYC, Intel Xeon).", "relaxation with outer waters by B3LYP-D4 in C-PCM water, in PySCF, 3 runs (59 to 60 atoms): 610 to 1,339 s each on 32 vCPUs (AMD EPYC, Intel Xeon).", "vibrations with outer waters by B3LYP-D4 in C-PCM water, in PySCF, 11 runs (41 to 59 atoms): 809 to 2,293 s each on 32 vCPUs (AMD EPYC, Intel Xeon).", "def2-TZVPD single points in PySCF, in three functionals in SMD water, 3 runs (41 atoms): 702 to 901 s each on 8 vCPUs (AMD EPYC, Intel Xeon).", "a search by a learned potential (OrbMol-v2, with a cheap continuum), with single points and forces by B3LYP-D4 in C-PCM water in PySCF (26 atoms): 695 s on 16 vCPUs (Intel Xeon).", "relaxation of the likeliest forms by B3LYP-D4 in C-PCM water, in PySCF (26 atoms): 736 s on 16 vCPUs (AMD EPYC)."]}